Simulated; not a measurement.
{"formula": "Cs4AgAuF", "space_group": "P2_1/m", "property": "relaxed structure and formation energy", "method": {"name": "r²SCAN", "program": "our DFT code", "known_error": "On alloys and other crystals with few anions or none in our tests, it missed measured formation enthalpies by 0.05 eV per atom and volumes by 1.5% on average. Its competing phases and elements may have used any of our builds. Put on one zero, their energies agreed within 0.13 meV per atom in nine of ten, but about one magnetic run in fifty ended in another state."}, "notes": ["The values with spin–orbit coupling rest on a further run, with no atom moved. All the others leave it out. In our tests on six compounds, our DFT code and VASP differed by 0.01 eV per atom on average in the coupling's effect on the formation energy.", "The hull is built from a list of measured and predicted phases of these elements, in the same method. Most of those were relaxed by a learned potential and then loosely by DFT, which in a few left the potential's cell as it was.", "In our tests the cohesive energies of 22 transition metals missed by 0.4 eV per atom on average, and a compound carries its elements' errors in proportion.", "The states at the Fermi level are averaged over about 0.1 eV.", "A label such as Cs1 counts that element's sites, in the structure's order.", "The formation energy is relative to bcc Cs, fcc Ag, fcc Au and F₂ molecules.", "Our list of phases has no other structure of this formula, so none was compared."], "structure": {"cell": {"a": 8.612, "b": 8.229, "c": 10.226, "beta": 107.03}, "sites": [["Cs", "2e", 0.0649, 0.25, 0.4144], ["Cs", "2e", 0.0753, 0.25, 0.8677], ["Cs", "4f", 0.4875, 0.0054, 0.7376], ["Ag", "2e", 0.7417, 0.25, 0.0559], ["Au", "2e", 0.7307, 0.25, 0.5602], ["F", "2e", 0.2575, 0.25, 0.6828]], "relaxed_in": "r²SCAN", "before_relaxation": {"source": "a calculated one from the Alexandria database", "space_group": "P2_1/m", "cell": {"a": 8.751, "b": 8.551, "c": 10.299, "beta": 106.85}, "sites": [["Cs", "2e", 0.067, 0.25, 0.4161], ["Cs", "2e", 0.0723, 0.25, 0.8665], ["Cs", "4f", 0.4869, 0.0088, 0.7393], ["Ag", "2e", 0.7425, 0.25, 0.0589], ["Au", "2e", 0.7282, 0.25, 0.5568], ["F", "2e", 0.2603, 0.25, 0.6852]]}}, "values": {"formation_energy_eV_per_atom": -0.836, "energy_above_hull_meV_per_atom": 88, "cohesive_energy_eV_per_atom": 2.25, "band_gap_eV": 0.0, "states_at_fermi_level_per_eV_per_atom": 0.68, "unenhanced_sommerfeld_coefficient_mJ_per_K2_per_mol_of_atoms": 1.59, "density_g_per_cm3": 4.1, "volume_Å3_per_atom": 49.5, "magnetic_order": "none", "formation_energy_with_spin_orbit_eV_per_atom": -0.821, "band_gap_with_spin_orbit_eV": 0.0, "states_at_fermi_level_with_spin_orbit_per_eV_per_atom": 0.68, "dimensions_of_bonding": 3, "is_polar": false, "nearest_neighbours_Å": {"Cs–F": 2.76, "Cs–Au": 3.61, "Cs–Ag": 3.9}, "neighbours": {"Cs1": "1 F at 2.76 Å, 3 Au (1 at 3.61 and 2 at 4.45 Å) and 1 Ag at 3.90 Å", "Cs2": "1 F at 2.79 Å, 1 Au at 3.64 Å and 3 Ag (1 at 3.90 and 2 at 4.39 Å)", "Cs3": "1 F at 2.76 Å, 2 Au at 3.72 and 3.74 Å and 2 Ag at 3.90 and 3.91 Å", "Ag": "8 Cs (4 at 3.90, 2 at 3.91 and 2 at 4.39 Å)", "Au": "8 Cs (6 at 3.61 to 3.74 and 2 at 4.45 Å)", "F": "4 Cs (3 at 2.76 and 1 at 2.79 Å) [FCs₄ tetrahedron, angles 93 to 113°]"}, "lowest_mixture_of_other_formulas": [{"formula": "Cs5Au4", "space_group": "Pnma", "share_of_atoms": 0.321, "formation_energy_eV_per_atom": -0.335, "structure_is_by_analogy": true}, {"formula": "CsF", "space_group": "Fm-3m", "share_of_atoms": 0.286, "formation_energy_eV_per_atom": -2.856, "structure_is_from": "the Materials Project"}, {"formula": "Cs", "share_of_atoms": 0.25}, {"formula": "Ag", "share_of_atoms": 0.143}], "energy_above_that_mixture_meV_per_atom": 88}, "notes_on_the_results": {"notes": ["DFT reaches this structure both by itself and after a learned potential has taken the relaxation's first steps. No distortion of lower symmetry was looked for, except any that an order of spins or orbitals brings, so the crystal may be unstable against one.", "The relaxation ended with a net 0.09 μB in its cell of 14 atoms, which counts as only a trace, so the final run had no spin."]}, "run_times": {"relaxation_and_ground_state": ["The learned potential PET-MAD, first guess at the structure, which DFT may not use (14 atoms): 11 s on 4 vCPUs (Intel Xeon).", "Our DFT code, r²SCAN single point, 2 runs (14 atoms, spin-polarised): 22 s (16 k-points) and 43 s (18 k-points) on 4 vCPUs (Intel Xeon).", "Our DFT code, r²SCAN single point, 2 runs (14 atoms, 60 k-points, light settings): 9 s and 33 s (spin-polarised) on 16 vCPUs (Intel Xeon).", "Our DFT code, r²SCAN relaxation, 3 runs (14 atoms): from 11 s (24 k-points, 4 steps) to 2.2 min (60 k-points, spin-polarised, 7 steps) on 16 vCPUs (Intel Xeon), summing to 2.7 min.", "Our DFT code, r²SCAN single point with band energies (14 atoms, 72 k-points, bands at 129 k-points): 36 s on 16 vCPUs (Intel Xeon).", "Our DFT code, r²SCAN single point with density of states (14 atoms, 30 k-points, 240-point k-mesh for the density of states): 29 s on 16 vCPUs (Intel Xeon).", "Our DFT code, r²SCAN+SOC single point with density of states (14 atoms, 30 k-points, 240-point k-mesh for the density of states): 87 s on 16 vCPUs (Intel Xeon).", "Together these used 1.7 vCPU-hours."]}}